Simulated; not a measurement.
{"formula": "Zr2FeIr2CuAl2", "space_group": "P-4m2", "property": "Bader charges", "method": {"name": "r²SCAN, with Bader's analysis of the density", "program": "our DFT code", "known_error": "In our tests on over 100 crystals, our DFT code's and VASP's mean charges of an element differed by 0.01 e in the median, and by about 0.3 e at most, in perchlorates, where our DFT code's match a calculation with all the electrons."}, "notes": ["Sites are numbered by element in the order of the structure's list, and are given only where an element's atoms differ by 0.05 e or more.", "A Bader charge is not an oxidation state: in a salt it's usually smaller, and in an alloy it also counts how the atoms share the space.", "Our own script averages the atoms' charges, and gives any maximum of the density on a bond between two like atoms of a non-metal or metalloid to those atoms.", "Electrons between the atoms, as in an electride, count as an atom's unless the density has a maximum there.", "The values leave out spin–orbit coupling.", "The remaining notes are on the crystal's structure and ground state.", "r²SCAN puts the magnetic metals Cr, Fe and Co too low in energy beside many of their compounds, so one that has been made can seem unstable, most of all where that element is among its competing phases.", "r²SCAN can give a metal moments that are too large, or that the real one lacks, and can choose the wrong order."], "values": {"mean_charges_e": {"Zr": 1.61, "Fe": -0.41, "Ir": -2.73, "Cu": -0.53, "Al": 1.59}, "charges_of_unlike_sites_e": {"Ir1": -2.8, "Ir2": -2.66}, "mean_basin_volumes_Å3": {"Zr": 12.4, "Fe": 14.7, "Ir": 26.7, "Cu": 14.7, "Al": 7.7}}, "structure": {"cell": {"a": 4.429, "c": 6.278}, "sites": [["Zr", "2g", 0, 0.5, 0.2483], ["Fe", "1a", 0, 0, 0], ["Ir", "1b", 0.5, 0.5, 0], ["Ir", "1d", 0, 0, 0.5], ["Cu", "1c", 0.5, 0.5, 0.5], ["Al", "2g", 0, 0.5, 0.7537]], "relaxed_in": "r²SCAN", "starting_structure": "a calculated one from the Open Quantum Materials Database"}, "ground_state": {"method": "r²SCAN", "program": "our DFT code", "energy_above_hull_meV_per_atom": 77, "magnetic_order": "antiferromagnetic"}, "run_times": {"this_property": ["Our DFT code, r²SCAN single point with Bader charges (16 atoms, 400 k-points, spin-polarised): 54 s on 16 vCPUs (AMD EPYC)."]}}